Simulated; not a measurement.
{"formula": "Cs4RbNp3O12", "space_group": "Immm", "property": "band gap", "method": {"name": "HSE06, without phonons or spin–orbit coupling", "program": "dft", "known_error": "We have no test on such magnets, and in our tests on four magnetic dioxides of actinides HSE06 missed the measured gap by 0.3 eV on average."}, "notes": ["The least direct gap is taken within one spin.", "HSE06 with spin–orbit coupling isn't set up here for magnets.", "Spin–orbit coupling, which is left out, splits a partly filled f shell, and may change this gap markedly.", "Coordinates of k are in the reciprocal axes of the conventional cell.", "The remaining notes are on the crystal's structure and ground state.", "A partly filled 5f shell has several states in r²SCAN, and a calculation can end in one that is up to 0.1 eV per atom above the lowest, with another gap and another ranking of the magnetic orders. An order of the 5f electrons can distort a crystal far more here than it really does: in our tests it strained a cubic one by 3.5%.", "The ground state's moments on neptunium are the spins alone, without the orbital moments that spin–orbit coupling brings. The real moments on neptunium, and their order, may be quite different, or they may vanish.", "r²SCAN puts the filled 5f levels of neptunium too high and the empty ones too low, so the real gap may be much wider than r²SCAN's, as it was by 1.5 to 2 eV in our tests of three dioxides.", "The ground state's two gaps alone don't show whether spin–orbit coupling has inverted the bands.", "r²SCAN can choose the wrong magnetic order, or give one to a crystal that really has none."], "structure": {"cell": {"a": 8.99, "b": 9.031, "c": 9.118}, "sites": [["Cs", "8k", 0.25, 0.25, 0.25], ["Rb", "2a", 0, 0, 0], ["Np", "2b", 0, 0.5, 0.5], ["Np", "2c", 0.5, 0.5, 0], ["Np", "2d", 0.5, 0, 0.5], ["O", "4e", 0.2949, 0, 0], ["O", "4f", 0.2616, 0.5, 0], ["O", "4g", 0, 0.2963, 0], ["O", "4h", 0, 0.27, 0.5], ["O", "4i", 0, 0, 0.2978], ["O", "4j", 0.5, 0, 0.2803]], "relaxed_in": "r²SCAN", "starting_structure": "a calculated one from the Alexandria database"}, "values": {"band_gap_eV": 2.75, "gap_type": "between opposite spins", "valence_top_at": "Γ", "conduction_bottom_at": "zone-boundary point k = (0, 0, 1)", "least_direct_gap_eV": 2.8, "least_direct_gap_at": "zone-boundary point k = (0, 0.5, 0.5)", "band_gap_with_spin_orbit_eV": null}, "ground_state": {"method": "r²SCAN", "program": "dft", "energy_above_hull_meV_per_atom": 19, "band_gap_eV": 0.35, "band_gap_with_spin_orbit_eV": 0.2, "magnetic_order": "ferrimagnetic"}, "notes_on_the_results": {"notes": ["The valence top is in the spin of the negative moments, and the conduction bottom in the other.", "The remaining notes are on the crystal's structure and ground state.", "The crystal's relaxation began in space group Im-3m with 20 atoms in the primitive cell, and didn't keep that symmetry.", "Its opposed Np moments are equal, as in an antiferromagnet, and it counts as ferrimagnetic only because no symmetry relates their sites."]}, "run_times": {"this_property": ["HSE06 single point with band energies, 2 runs (20 atoms, 3×3×3 k-mesh, bands at 6 k-points, spin-polarised): 4.8 to 6.5 min each on 16 vCPUs (Intel Xeon).", "PBEsol+U single point, 2 runs (20 atoms, 2×2×2 k-mesh, spin-polarised): 23 to 36 s each on 4 vCPUs (Intel Xeon).", "PBEsol+U search for the lowest filling of the orbitals (20 atoms, 2×2×2 k-mesh, spin-polarised, light settings): 1.7 min on 4 vCPUs (Intel Xeon).", "Together these used 3.2 vCPU-hours."]}}